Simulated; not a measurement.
{"formula": "CaZrO3", "space_group": "I4/mcm", "property": "infrared spectrum", "method": {"name": "r²SCAN, from the harmonic vibrations at Γ and the Born charges", "program": "dft", "known_error": "In our tests of r²SCAN on 200 measured infrared and Raman lines of 41 crystals, half of the frequencies were within 1.6% and nine in ten within 7%, soft ones worst, but no intensity was compared with a measurement."}, "notes": ["Only a few kinds of bond are examined in naming a mode's motion, so it may also stretch others.", "The lines are at their harmonic, transverse frequencies, and a negative one is imaginary. Stability away from Γ wasn't calculated. Intensities are areas, averaged over directions and for a mole of the formula as it's written. A relative one has the largest as 100, and is null where symmetry forbids the line. Brackets give the direction of the field that is absorbed. Only the main shares of the kinetic energy are given.", "The remaining notes are on the crystal's structure and ground state.", "The gap in r²SCAN is typically 20 to 30% too narrow, by our tests."], "caution": "Some of these results are doubtful; see the notes after them.", "structure": {"cell": {"a": 5.657, "c": 8.238}, "sites": [["Ca", "4b", 0, 0.5, 0.25], ["Zr", "4c", 0, 0, 0], ["O", "4a", 0, 0, 0.25], ["O", "8h", 0.1736, 0.6736, 0]], "relaxed_in": "r²SCAN", "starting_structure": "a guess, made by putting other elements into a known structure and scaling its cell"}, "values": {"infrared_active_lines": 8, "strongest_line_cm-1": null, "as_calculated_for_the_unstable_structure": {"strongest_line_cm-1": 512, "its_intensity_km_per_mol": 1501, "total_intensity_km_per_mol": 6491, "highest_polar_longitudinal_frequency_cm-1": 807, "lines": [{"frequency_cm-1": -174, "symmetry": "Eg", "relative_intensity": null, "raman_active": true, "kinetic_energy": "O 89%"}, {"frequency_cm-1": -82, "symmetry": "Eu (⊥ c)", "relative_intensity": 82, "raman_active": false, "kinetic_energy": "O 61%, Ca 38%"}, {"frequency_cm-1": 146, "symmetry": "Eg", "relative_intensity": null, "raman_active": true, "kinetic_energy": "Ca 82%, O 18%"}, {"frequency_cm-1": 156, "symmetry": "A2u (∥ c)", "relative_intensity": 44, "raman_active": false, "kinetic_energy": "Ca 66%, O 32%"}, {"frequency_cm-1": 171, "symmetry": "B2g", "relative_intensity": null, "raman_active": true, "kinetic_energy": "Ca 99%"}, {"frequency_cm-1": 203, "symmetry": "Eu (⊥ c)", "relative_intensity": 13, "raman_active": false, "kinetic_energy": "Zr 40%, Ca 37%, O 23%"}, {"frequency_cm-1": 222, "symmetry": "Eu (⊥ c)", "relative_intensity": 43, "raman_active": false, "kinetic_energy": "O 67%, Zr 32%"}, {"frequency_cm-1": 243, "symmetry": "B1u", "relative_intensity": null, "raman_active": false, "kinetic_energy": "O 100%"}, {"frequency_cm-1": 249, "symmetry": "A2u (∥ c)", "relative_intensity": 44, "raman_active": false, "kinetic_energy": "O 45%, Zr 43%"}, {"frequency_cm-1": 327, "symmetry": "Eu (⊥ c)", "relative_intensity": 35, "raman_active": false, "kinetic_energy": "Zr 75%, O 24%"}, {"frequency_cm-1": 333, "symmetry": "A1u", "relative_intensity": null, "raman_active": false, "kinetic_energy": "Zr 100%"}, {"frequency_cm-1": 354, "symmetry": "A1g", "relative_intensity": null, "raman_active": true, "kinetic_energy": "O 100%"}, {"frequency_cm-1": 383, "symmetry": "Eg", "relative_intensity": null, "raman_active": true, "kinetic_energy": "O 93%"}, {"frequency_cm-1": 454, "symmetry": "B2g", "relative_intensity": null, "raman_active": true, "kinetic_energy": "O 99%"}, {"frequency_cm-1": 512, "symmetry": "Eu (⊥ c)", "relative_intensity": 100, "raman_active": false, "kinetic_energy": "O 98%", "motion": "stretches Zr–O"}, {"frequency_cm-1": 565, "symmetry": "B1g", "relative_intensity": null, "raman_active": true, "kinetic_energy": "O 100%", "motion": "stretches Zr–O"}, {"frequency_cm-1": 594, "symmetry": "A2u (∥ c)", "relative_intensity": 70, "raman_active": false, "kinetic_energy": "O 96%", "motion": "stretches Zr–O"}, {"frequency_cm-1": 601, "symmetry": "A2g", "relative_intensity": null, "raman_active": false, "kinetic_energy": "O 100%", "motion": "stretches Zr–O"}, {"frequency_cm-1": 830, "symmetry": "A2g", "relative_intensity": null, "raman_active": false, "kinetic_energy": "O 100%", "motion": "stretches Zr–O"}]}}, "ground_state": {"method": "r²SCAN", "program": "dft", "energy_above_hull_meV_per_atom": 73, "magnetic_order": "none"}, "notes_on_the_results": {"notes": ["By symmetry, the optical modes are A1g + B1g + 2B2g + 3Eg, seen in Raman spectra alone; 3A2u + 5Eu, seen in infrared spectra alone; and A1u + 2A2g + B1u, seen in neither.", "The second strongest line, at 82i cm⁻¹, is 82% as strong as the strongest, so a small error could make them change places. No line or strength counts as a value, since the structure is unstable.", "The Born charges, as means over directions and each element's atoms, are 2.48 for Ca, 5.74 for Zr and −2.74 for O. A line's dipole needn't follow from the mean Born charges, since their principal values run from −4.74 to −1.74 for O.", "An imaginary frequency means that in r²SCAN the crystal would distort along that vibration. Moving the atoms along the vibration at 174i cm⁻¹ would lower the space group to C2/c or C2/m, or further, depending on how its components are combined.", "The remaining notes are on the crystal's structure and ground state.", "The crystal lies 73 meV per atom above another structure of this formula, a measured one (COD 1532747) in space group Pnma."]}, "run_times": {"this_property": ["r²SCAN DFPT Γ-point phonons, permittivity and Born charges with their ground state (10 atoms, 75 k-points, further k-points of its own for the field's response): 17 s on 16 vCPUs (Intel Xeon)."]}}